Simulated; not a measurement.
{"material": "amorphous Ge₂₈La₂₆Nb₂₆Pb₂₀ oxide", "family": "optical oxide films and glasses", "design": {"base": "Ge", "second": "La", "second_percent": 26, "third": "Nb", "third_percent": 26, "fourth": "Pb", "fourth_percent": 20}, "nominal_atomic_percent": {"Ge": 10.0, "La": 9.29, "Nb": 9.29, "O": 64.29, "Pb": 7.14}, "method": "One cell of this glass, which learned potentials quenched from the melt and DFT then relaxed. One cell's values scatter about the glass's. Springs kept the hot anions from pairing. So fast a quench leaves more disorder than a real glass has, and the composition may really crystallise or unmix. VASP then calculated the cells in r²SCAN+rVV10 at one k-point, without spin. A cell counts as relaxed if no force is over 0.15 eV/Å. A learned potential proposes how the ions follow a strain or a field, and directions in which it slides are pinned. That can leave one cell's modulus a fifth too high. The moduli are Voigt's averages, an upper bound. Neighbours are counted within 1.32 times the cation's usual distance to its three nearest anions, and their means are over the cations. The mean bond length averages each kind of bond's median. The formation energy is from the elements' crystals and molecules, whose runs had their own cutoff and k-meshes, with no correction. The electrons' responses are plain r²SCAN's. The spectrum is of independent electrons on a finer mesh, with the empty bands raised by HSE06's shift. Tauc's line is fitted where α is 30,000 to 200,000 per cm, and no gap is given where it ends well below the cells' lowest transitions. The index is at 633 nm, from ε∞ in a finite field, with that spectrum's dispersion.", "check_against_measurements": {"summary": "Against measurements on dense films and bulk glasses of oxides and oxynitrides, this method's mean error, and its root-mean-square error in a change, were: density 1% low and 5% (45 cases); Young's modulus 18% low and 21% (29 cases); index 1% high and 3% (34 cases); dielectric constant κ 3% low and 37% (76 cases); Tauc gap 13% low and 23% (31 cases, and 1 with no value). Over amorphous materials of all sorts, they were 1% high and 2% for 50 bond lengths, and 1% high and 13% for 53 coordination numbers. No formation energy or thermal conductivity was compared.", "properties": {"density": {"bar": "met", "least_change_taken_as_resolved": "12%"}, "Young's modulus": {"bar": "missed, with an error in a change of 21% (23% among films), against a bar of 11% and 64% for predicting no change", "least_change_taken_as_resolved": "26%"}, "refractive index": {"bar": "missed, with an error in a change of 4.1% among films, against a bar of 3.5% and 19% for predicting no change", "least_change_taken_as_resolved": "7%"}, "dielectric constant κ": {"bar": "missed, with an error in a change of 37% (45% among films), against a bar of 15% and 90% for predicting no change", "least_change_taken_as_resolved": "57%"}, "Tauc gap": {"bar": "missed, with an error in a change of 23%, against a bar of 9% and 39% for predicting no change", "least_change_taken_as_resolved": "26%"}, "mean bond length": {"bar": "missed, with an error in a change of 2.7% among films, against a bar of 2% and 22% for predicting no change", "least_change_taken_as_resolved": "4%"}, "mean coordination number": {"bar": "missed, with an error in a change of 13% (15% among films), against a bar of 10% and 69% for predicting no change", "least_change_taken_as_resolved": "17%"}}}, "atoms_in_the_cell": {"Ge": 10, "La": 9, "Nb": 9, "O": 63, "Pb": 7}, "density_g_per_cm3": 5.834, "youngs_modulus_gpa": 59.26, "mean_coordination": 5.686, "mean_bond_length_angstrom": 2.237, "formation_energy_ev_per_atom": -2.57, "bulk_modulus_gpa": 54.157, "shear_modulus_gpa": 22.487, "failures": [], "structure_from_the_learned_potential": {"cubic_cell_side_angstrom": 11.568, "positions_angstrom": {"Ge": [[4.682, 0.284, 7.854], [3.619, 6.359, 0.928], [6.437, 5.341, 11.349], [11.414, 0.763, 7.232], [2.375, 2.102, 3.347], [4.047, 10.58, 0.85], [0.134, 11.25, 4.397], [6.864, 0.265, 10.204], [8.275, 3.11, 10.149], [6.423, 6.938, 8.403]], "La": [[11.183, 3.331, 4.374], [8.686, 9.434, 3.821], [3.934, 9.182, 9.525], [8.888, 9.687, 7.912], [5.467, 9.868, 5.632], [8.662, 4.221, 2.144], [5.385, 3.481, 8.333], [7.415, 8.543, 0.325], [0.358, 3.386, 0.294]], "Nb": [[4.355, 3.515, 4.922], [5.656, 6.746, 3.278], [0.442, 9.008, 9.741], [10.449, 7.142, 0.361], [11.301, 6.71, 4.726], [2.083, 6.095, 10.029], [2.014, 0.917, 10.047], [2.285, 8.815, 3.124], [6.668, 0.269, 2.193]], "O": [[1.968, 7.715, 8.993], [6.319, 6.858, 10.177], [5.355, 7.413, 4.956], [9.999, 11.389, 4.154], [5.764, 5.62, 7.443], [1.733, 10.373, 9.572], [4.715, 11.51, 2.142], [6.544, 8.229, 2.612], [7.471, 3.759, 0.041], [10.482, 5.373, 0.763], [4.052, 1.869, 3.908], [6.741, 11.049, 3.922], [3.652, 7.291, 2.422], [8.144, 10.65, 10.242], [2.662, 9.66, 1.425], [10.043, 0.074, 7.974], [3.901, 1.558, 8.721], [4.444, 5.05, 3.979], [0.569, 5.025, 9.797], [7.721, 9.616, 5.965], [5.261, 4.374, 10.43], [3.474, 0.114, 11.158], [5.195, 5.606, 1.235], [8.047, 7.344, 7.975], [8.845, 3.448, 4.539], [2.261, 2.464, 1.678], [9.373, 7.329, 10.456], [9.812, 2.516, 10.627], [3.653, 3.868, 6.614], [0.565, 11.166, 6.092], [6.134, 3.376, 5.582], [1.312, 7.268, 3.791], [10.641, 3.005, 2.148], [0.144, 5.469, 6.043], [2.116, 3.466, 4.433], [3.406, 9.393, 4.334], [8.012, 4.36, 8.946], [7.113, 5.623, 3.571], [0.632, 7.544, 11.181], [10.964, 8.632, 8.297], [6.366, 0.779, 0.21], [5.263, 8.158, 7.859], [10.794, 9.786, 10.871], [3.531, 7.292, 11.031], [10.19, 8.075, 5.209], [7.987, 10.608, 1.646], [0.978, 1.092, 3.735], [5.695, 0.703, 6.531], [7.205, 1.835, 9.401], [3.159, 5.282, 8.814], [7.299, 1.903, 2.722], [11.163, 2.319, 6.484], [9.616, 8.17, 1.652], [2.355, 5.25, 0.402], [0.735, 9.884, 3.483], [5.205, 9.545, 0.052], [5.721, 11.033, 9.125], [2.42, 2.682, 10.506], [0.572, 0.929, 11.139], [3.812, 10.42, 7.413], [7.628, 6.209, 0.767], [10.354, 5.631, 3.613], [1.146, 1.257, 8.345]], "Pb": [[9.744, 5.949, 8.591], [9.946, 0.149, 0.115], [7.817, 5.061, 5.621], [1.338, 3.725, 7.621], [3.792, 6.517, 6.648], [4.223, 2.671, 0.415], [7.794, 1.477, 5.163]]}}, "structure_relaxed_by_dft": {"cubic_cell_side_angstrom": 11.448, "positions_angstrom": {"Ge": [[4.515, 0.215, 7.574], [3.472, 6.228, 1.029], [6.254, 5.339, 11.312], [11.249, 0.666, 7.421], [2.343, 2.143, 3.346], [4.12, 10.445, 0.903], [0.134, 11.152, 4.552], [6.718, 0.147, 9.97], [8.207, 3.189, 9.899], [6.372, 6.805, 8.295]], "La": [[11.028, 3.208, 4.496], [8.746, 9.519, 3.652], [3.891, 9.067, 9.362], [8.845, 9.45, 7.526], [5.375, 10.082, 5.0], [8.595, 4.227, 2.191], [5.254, 3.44, 8.247], [7.408, 8.555, 0.292], [0.354, 3.371, 0.347]], "Nb": [[4.424, 3.495, 4.888], [5.784, 6.749, 3.097], [0.455, 8.878, 9.612], [10.45, 7.182, 0.452], [11.092, 6.687, 4.748], [2.112, 5.992, 9.92], [2.111, 0.955, 9.964], [2.126, 8.726, 3.079], [6.781, 0.475, 2.032]], "O": [[1.964, 7.612, 8.876], [6.344, 6.708, 10.077], [5.362, 7.56, 4.749], [9.912, 0.078, 4.248], [5.731, 5.547, 7.243], [1.707, 10.278, 9.43], [4.915, 11.126, 2.308], [6.597, 8.421, 2.698], [7.636, 4.125, 11.328], [10.482, 5.431, 0.941], [4.086, 1.969, 3.71], [7.024, 0.063, 3.869], [3.613, 7.28, 2.43], [7.895, 10.291, 9.912], [2.64, 9.643, 1.484], [10.199, 11.267, 8.531], [3.821, 1.441, 8.603], [4.509, 5.163, 4.155], [0.551, 4.983, 9.694], [7.564, 9.676, 5.711], [5.176, 4.236, 10.424], [3.446, 0.092, 11.13], [4.939, 5.289, 1.392], [7.992, 7.292, 7.895], [8.671, 3.178, 4.491], [2.132, 2.243, 1.653], [9.196, 7.105, 10.562], [9.806, 2.74, 10.342], [3.586, 3.607, 6.529], [0.277, 10.806, 6.279], [6.136, 3.349, 5.629], [1.055, 7.164, 3.524], [10.591, 3.02, 2.277], [0.18, 5.562, 6.106], [2.054, 3.584, 4.295], [3.149, 9.197, 4.419], [7.808, 4.228, 8.555], [7.133, 5.637, 3.673], [0.759, 7.456, 11.048], [10.78, 8.267, 8.278], [6.093, 0.553, 0.09], [5.204, 8.019, 7.815], [10.703, 9.43, 10.92], [3.591, 7.048, 10.921], [10.022, 8.104, 5.266], [8.089, 10.688, 1.512], [1.178, 1.081, 4.193], [5.462, 0.797, 6.257], [7.177, 1.768, 9.343], [3.124, 5.078, 8.694], [7.206, 2.226, 2.032], [10.623, 2.02, 6.531], [9.531, 8.109, 1.767], [2.181, 5.18, 0.463], [0.559, 9.813, 3.502], [5.133, 9.337, 0.007], [5.59, 10.889, 8.833], [2.49, 2.708, 10.436], [0.592, 0.964, 10.974], [3.736, 10.207, 7.075], [7.058, 6.354, 1.124], [10.061, 5.501, 3.838], [1.216, 1.319, 8.235]], "Pb": [[9.773, 5.919, 8.571], [9.864, 0.181, 10.913], [7.828, 4.928, 5.718], [1.439, 3.762, 7.559], [3.883, 6.684, 6.232], [4.248, 2.671, 0.575], [8.013, 1.346, 5.612]]}}, "run_times": ["melt and quench on the learned potential PET-MAD-S 1.6 (with VASP's single points, to correct its pressure), 6 runs (98 to 101 atoms): 9,077 to 11,689 s each on 4 vCPUs (AMD EPYC).", "r²SCAN+rVV10 relaxation in VASP, 6 runs (98 to 101 atoms): 950 to 5,556 s each on 16 vCPUs (AMD EPYC, Intel Xeon).", "r²SCAN response to a field in VASP, 4 runs (98 atoms): 3,193 to 7,136 s each on 16 vCPUs (AMD EPYC).", "r²SCAN response to a field in VASP (again, by damped steps, as the Born charges had missed their sum rule), 4 runs (98 atoms): 2,745 to 5,713 s each on 16 vCPUs (AMD EPYC, Intel Xeon).", "r²SCAN+rVV10 force constants in VASP, 4 runs (98 atoms): 1,238 to 2,287 s each on 16 vCPUs (AMD EPYC, Intel Xeon).", "r²SCAN+rVV10 elastic constants in VASP, with no result: 3,613 s on 16 vCPUs (Intel Xeon).", "HSE06 levels in VASP, 4 runs (98 atoms): 343 to 973 s each on 16 vCPUs (AMD EPYC, Intel Xeon).", "r²SCAN optical spectrum in VASP, 4 runs (98 atoms): 867 to 1,340 s each on 16 vCPUs (AMD EPYC, Intel Xeon).", "r²SCAN+rVV10 elastic constants in VASP, 5 runs (98 to 101 atoms): 3,415 to 7,649 s each on 16 vCPUs (AMD EPYC)."]}